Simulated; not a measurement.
{"fragment": "SiI2", "formula": "SiI2", "covered_by": "Si*, 10 in the cell, or 10.3 a nm²", "face": "CsCl-type RuSi(110)", "about": "Part of a network of reactions for the thermal atomic layer deposition of RuSi on itself. The slab was cut from the crystal at rev-vdW-DF2's lattice (a = 2.931 Å), and is 6.3 Å thick, with its lowest 50% of atoms held and Ru and Si outermost. In rev-vdW-DF2 it had the lowest surface energy of 8 endings of 5 low-index faces that aren't polar, each in its smallest cell, at chemical potentials midway between those of the film's equilibria with its two neighbouring solids. In rev-vdW-DF2's tests of this slab with Cl, CO and an adatom, a finer k-mesh than the energies' moved an energy of adsorption by up to 0.03 eV (1.5%), a wider cell (where the site was the same) by 0.02 eV (1.1%), and more held layers by 0.04 eV (2.2%), where the percentages are of those energies' mean size. The film is taken to be this form of the crystal, though it may grow in another, or be amorphous.", "method": "Plane-wave PAW DFT in our DFT code. rev-vdW-DF2 made the structures and vibrations, from starts that learned potentials proposed, and r²SCAN+rVV10, optB88-vdW and RPBE are single points on those structures. optB88-vdW is close kin to rev-vdW-DF2, so their agreement shows little. RPBE has no dispersion, so it binds large fragments too weakly, to the slab and to each other. A star marks what is adsorbed. Energies are electronic, with no zero-point energy unless they say so. PET-MAD ran with D3 dispersion. The slab is Ru32Si32, with its lowest 32 atoms held, in a cell of 0.97 nm² by 25 Å, with a dipole correction. Its k-mesh is 2×2 shifted for structures and 3×3 for energies, which are extrapolated from a Gaussian smearing of 0.2 eV. Each energy had a search for lower electronic states. rev-vdW-DF2's also tested for a magnet, and the other methods have spin only where it found one. In a bond or a structure the slab's atoms are marked (s) and the layer's (l), and z is from the slab's highest atom under the layer alone. Atoms count as bonded within 1.22 times the sum of their covalent radii plus 0.1 Å, and hollows of different stacking aren't told apart. Wavenumbers are with the slab held still, so by the reduced mass the stretch of a bond to one of its atoms is too low, by up to about half where that atom is much the lighter. The layer is held still too, so the stretch of a heavy atom's bond to one of its light atoms can be several times too low. The layer serves as the surface. Its atoms stay near their places in the lowest arrangement found in which all touch the slab, and none of the slab's moves by over about 1.8 Å. Each energy is taken against that layer alone. Whatever the equation names is added to the whole layer. Whether such a layer would form, or last at a process's temperature, isn't tested here.", "the_layer_alone_in_rev-vdW-DF2": {"copies_by_their_bonds": {"Si to 2 Ru and 1 Si": 8, "Si to 1 Ru": 2}, "contacts_of_bonding_length_between_copies": {"Si–Si": 13}}, "known_errors": ["Against 9 binding energies of H, O and small molecules on Ru, Rh and Ir, derived from measurements, the mean absolute error was 0.33 eV (29% of the mean size) in rev-vdW-DF2, 0.49 (43%) in r²SCAN+rVV10, 0.33 (29%) in optB88-vdW and 0.29 (25%) in RPBE. In rev-vdW-DF2, all of them were too strong. RPBE's error is mostly that of NH₃ and two alkanes, which it binds too weakly or not at all. In rev-vdW-DF2, 7 differences between them of over 0.2 eV (0.61 on average) were 25% off, and 100% had the right sign. So rev-vdW-DF2 missed our pass mark (0.2 eV and 25%, with differences under 50% off and 85% right in sign). Trends between faces are barely tested. No measured case had a halogen, a precursor or a large ligand, or was on Mo or a compound.", "That check is of clean faces. Among spectators only two values were checked, water's binding among O on Ru and CO's barrier to burning among O on Rh (with 0.44 of a layer, against the measured 0.5), and the mean absolute error was 0.18 eV (20% of the mean size) in rev-vdW-DF2, 0.33 (37%) in r²SCAN+rVV10, 0.18 (21%) in optB88-vdW and 0.27 (30%) in RPBE. These are too few for a pass.", "A lower arrangement may exist. A fragment that is no step's reactant has seldom had such a start.", "Of 161 random states and tops on covered faces, a search twice as long from another seed found one lower by over 0.1 eV for 29 (18%), by 1.12 eV at most, and only a higher one for 25. It found one for 1 of the 2 that had none.", "In 14 random cases with no spin in the narrower cells, VASP's r²SCAN+rVV10 gave the saddles' heights over their two ends within 0.008 eV of this program's on average (1.0% of their mean size), and 0.04 eV at worst."], "search": "The learned potential PET-MAD relaxed 112 starts, and then 64 changes to the lowest. Another learned potential relaxed the lowest again, with more starts. DFT relaxed 3 of the proposed structures.", "reaction": "SiI2(g) → SiI2*", "its_energy_eV": {"covered": {"rev-vdW-DF2": -2.77, "r²SCAN+rVV10": -3.25, "optB88-vdW": -2.77, "RPBE": -1.84, "range": "1.41 eV, 53% of their mean size (0.48 eV without RPBE)", "signs": "agree"}}, "in_rev-vdW-DF2": {"bonded": "Si to 2 Si", "bonds_to_the_slab_Å": {"Si2–Si(l)": [2.34, 2.34]}, "own_bonds_Å": {"I1–Si2": 2.5, "Si2–I3": 2.48}, "bader_charge_e": -0.07, "bader_charges_e": {"I1": -0.45, "Si2": 0.8, "I3": -0.43}, "work_function_eV": {"the_layer_alone": 4.78, "with_it": 4.84}, "wavenumbers_cm-1": "24 28 31 53 66 111 336 347 368", "structure_Å": "I1 0.00 0.00 5.39; Si2 1.08 -0.76 3.28; I3 3.06 -2.17 3.81; Si(l) 1.60 1.06 1.91; Si(l) -0.46 -1.86 1.91"}, "notes": ["So that value says nothing of the layer's effect, and isn't given."], "run_times": ["a search for a fragment's layers with the learned potential PET-MAD (84 atoms): 1,604 s on 16 vCPUs (AMD EPYC).", "anneals by molecular dynamics, and relaxations with a learned potential, and not DFT (74 atoms): 98 s on one shared H100.", "relaxations with a learned potential, and not DFT, 2 runs (74 to 77 atoms): 1 to 17 s each on one shared H100.", "rev-vdW-DF2 relaxation of a slab in our DFT code, 8 runs (74 to 77 atoms): 42 to 97 s each on 16 vCPUs (AMD EPYC, Intel Xeon).", "rev-vdW-DF2 single point on a slab in our DFT code, with a search for lower electronic states, 4 runs (74 to 77 atoms): 41 to 259 s each on 16 vCPUs (AMD EPYC, Intel Xeon).", "a search for a fragment's poses with the learned potential PET-MAD (77 atoms): 318 s on 16 vCPUs (AMD EPYC).", "r²SCAN+rVV10 single point on a slab in our DFT code, with a search for lower electronic states, 2 runs (74 to 77 atoms): 75 to 86 s each on 16 vCPUs (AMD EPYC).", "optB88-vdW single point on a slab in our DFT code, with a search for lower electronic states, 2 runs (74 to 77 atoms): 36 to 46 s each on 16 vCPUs (AMD EPYC).", "RPBE single point on a slab in our DFT code, with a search for lower electronic states, 2 runs (74 to 77 atoms): 34 to 78 s each on 16 vCPUs (Intel Xeon).", "rev-vdW-DF2 force constants of an adsorbate by finite differences in our DFT code (77 atoms): 357 s on 16 vCPUs (Intel Xeon)."]}